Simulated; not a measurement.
{"formula": "GdNi2Sn2", "space_group": "P4/nmm", "property": "Mössbauer parameters", "of": {"nucleus": "119Sn"}, "method": {"name": "r²SCAN", "program": "dft", "known_error": "In our tests its isomer shifts missed 27 measured ones by 0.12 mm/s on average, and its splittings were typically a quarter off, and too large for tin(II)."}, "notes": ["The parameters are for atoms at rest. Velocities are for the γ ray of 23.87 keV. The splitting has the sign of eQVzz, for the excited level's tabulated quadrupole moment Q of −132 mb (Stone, IAEA, INDC(NDS)-0833, 2021). A site's number counts its element's sites in the structure's order.", "The hyperfine field rests on the calculated magnetic order, leaves out its orbital and dipolar parts, and isn't given as a value. At Sb in Pd₂MnSb it was 15% too large (Phys. Rev. C 13, OSTI 7362589).", "The isomer shift is against CaSnO₃ or SnO₂, from the density at the nucleus by a straight line that is fitted to the measured shifts of 27 sites. How well it ranks similar crystals hasn't been tested.", "Spin–orbit coupling is left out, which can move the gradients at and beside Gd and Sn. In our tests it moved some heavy elements' by next to nothing, and Bi's in Bi₂Se₃ by over half.", "The gradients are those of the magnetic state, whose order, uneven filling of the orbitals or slight distortion can give a site a gradient or an asymmetry that the structure's symmetry forbids.", "The remaining notes are on the crystal's structure and ground state.", "r²SCAN can choose the wrong magnetic order in a metal."], "values": {"sites": {"Sn1": {"isomer_shift_mm_per_s": 1.63, "quadrupole_splitting_mm_per_s": 0.88, "Vzz_1e21_V_per_m2": -10.7, "asymmetry": 0.01, "Vzz_axis": "along c", "contact_hyperfine_field_T": null}, "Sn2": {"isomer_shift_mm_per_s": 1.63, "quadrupole_splitting_mm_per_s": -0.09, "Vzz_1e21_V_per_m2": 1.06, "asymmetry": 0.24, "Vzz_axis": "along c (towards a neighbouring Ni)", "contact_hyperfine_field_T": null}}, "mean_isomer_shift_mm_per_s": 1.63}, "structure": {"origin_choice": 2, "cell": {"a": 4.365, "c": 10.104}, "sites": [["Gd", "2c", 0.25, 0.25, 0.2373], ["Ni", "2a", 0.75, 0.25, 0], ["Ni", "2c", 0.25, 0.25, 0.629], ["Sn", "2b", 0.75, 0.25, 0.5], ["Sn", "2c", 0.25, 0.25, 0.8741]], "relaxed_in": "r²SCAN", "starting_structure": "a calculated one from the Open Quantum Materials Database"}, "ground_state": {"method": "r²SCAN", "program": "dft", "energy_above_hull_meV_per_atom": 0, "magnetic_order": "antiferromagnetic"}, "notes_on_the_results": {"notes": ["At Sn1 the calculation gives a contact hyperfine field of zero.", "At Sn2, a coarser mesh of k-points changes the quadrupole splitting by 0.01 mm/s.", "At Sn2 the calculation gives a contact hyperfine field of size 1.7 T.", "By Löwdin's projections, Sn1's valence shell holds 1.37 s and 2.96 p electrons, of which the p orbital along the axis of Vzz holds 1.13 electrons, and the two across it 0.92 each on average; Sn2's valence shell holds 1.40 s and 3.18 p electrons, of which the p orbital along the axis of Vzz holds 1.03 electrons, and the two across it 1.07 each on average. These counts move charge from anions to cations, so they compare only between sites with like neighbours, and to about 0.03 electron. In our tests such counts followed large changes of a gradient, but not always those of about 10%. In a few test crystals an s electron was worth about +3.6 mm/s of shift, and a p electron −0.4."]}, "run_times": {"this_property": ["r²SCAN single point with electric field gradients, 2 runs (20 atoms, spin-polarised): 57 s (256 k-points) and 90 s (512 k-points) on 16 vCPUs (AMD EPYC).", "r²SCAN single point (20 atoms, 256 k-points, spin-polarised): 79 s on 16 vCPUs (AMD EPYC).", "Together these used 60 vCPU-minutes."]}}